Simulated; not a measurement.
{"formula": "Sr3Au2Zn", "space_group": "Pnma", "property": "plasma frequency and Fermi velocity", "method": {"name": "r²SCAN", "program": "The DFT code and BoltzTraP2 26.3.1", "known_error": "In our tests on 28 metals, its plasma frequencies missed the measured ones by 13% in the median and were mostly too high, most of all in the magnets Fe and FeSn, at 1.7 and 2.6 times the measured."}, "notes": ["BoltzTraP2 interpolated the bands from 915 irreducible k-points. The sums over the Fermi surface are at 300 K, without spin–orbit coupling. The plasma frequency is Drude's, unscreened. All electrons are taken to have one mean free path λ, which isn't calculated. Correlations that make electrons heavier are left out."], "structure": {"cell": {"a": 12.565, "b": 4.469, "c": 12.977}, "sites": [["Sr", "4c", 0.0574, 0.25, 0.1221], ["Sr", "4c", 0.2035, 0.25, 0.8057], ["Sr", "4c", 0.3771, 0.25, 0.0591], ["Au", "4c", 0.3038, 0.25, 0.4841], ["Au", "4c", 0.4731, 0.25, 0.8152], ["Zn", "4c", 0.1243, 0.25, 0.3656]], "relaxed_in": "r²SCAN", "starting_structure": "a calculated one from the Alexandria database"}, "values": {"plasma_frequency_eV": 2.23, "rms_fermi_velocity_1e5_m_per_s": 3.17, "resistivity_times_mean_free_path_1e-16_ohm_m2": 35.1, "lowest_plasma_frequency_eV": 1.66, "highest_plasma_frequency_eV": 3.01, "resistivity_times_mean_free_path_along_best_axis_1e-16_ohm_m2": 23.1, "resistivity_times_mean_free_path_along_worst_axis_1e-16_ohm_m2": 48.6}, "ground_state": {"method": "r²SCAN", "program": "dft", "energy_above_hull_meV_per_atom": 4, "magnetic_order": "none"}, "notes_on_the_results": {"notes": ["The plasma frequency is 3.01 eV along b, 1.75 along a and 1.66 along c, with a root mean square of 2.23. On their own k-mesh, these sums have 0.57 states per eV and atom at the Fermi level.", "The resistivity times λ is 23.1 × 10⁻¹⁶ Ω m² along b, 45.9 along a and 48.6 along c, with a harmonic mean of 35.1."]}, "run_times": {"this_property": ["r²SCAN single point with band energies, 10 runs (24 atoms, 84 k-points): from 19 s (bands at 28 k-points) to 87 s (bands at 320 k-points) on 16 vCPUs, summing to 11 min.", "BoltzTraP2, band interpolation and Boltzmann transport, 5 runs (24 atoms, 12 bands): from 3 s (28 irreducible k-points) to 8 s (915 irreducible k-points) on 4 vCPUs (Intel Xeon), summing to 22 s.", "Together these used 2.9 vCPU-hours."]}}